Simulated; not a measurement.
{"material": "amorphous Al₃O₃N", "nominal_atomic_percent": {"Al": 42.86, "N": 14.29, "O": 42.86}, "how_its_cells_were_made": "The learned potential PET-MAD-S 1.6 cooled 6 melts of about 98 atoms (starting temperature 3500 to 3800 K) at 78 to 250 K/ps, with its pressure corrected to DFT's, to 45% of their starting temperature, and then to 300 K in a few ps. VASP, in r²SCAN+rVV10 without spin, then relaxed each glass's atoms and volume at 0 K. Springs kept the hot anions from pairing. So fast a quench leaves more disorder than a real glass has, and the composition may really crystallise or unmix.", "cells": 6, "density": {"method": "The volume that VASP's r²SCAN+rVV10 gave after the learned potential's quench.", "known_error": "It was 4% from the measured density (root mean square) in 45 oxide glasses and dense films.", "g_per_cm3": 3.15}, "thermal_conductivity": {"method": "Calculated by the harmonic theory of Allen and Feldman, in r²SCAN+rVV10 without spin, by our plane-wave PAW DFT code. That relaxed each cell's atoms again at its volume, to 0.003 eV/Å, and found its force constants by perturbation theory, at 500 eV and Γ. They were interpolated to 4×4×4 wavevectors, with the long-ranged forces of the Born charges. A mode's diffusivity sums its couplings to the others by the heat flux, and we gave that sum's delta function a Gaussian's standard deviation of 1.6 meV, which is four spacings of the lower half of the modes. The modes have Bose–Einstein statistics, and the structure is frozen at every temperature. Anharmonicity, the long free paths of sound waves, any electrons' heat and a film's interfaces are left out.", "known_error": "It usually reads low, and it failed its check on films. For about 55 bulk oxide glasses at room temperature, it gave a median 0.8 of the measured value, and 0.65 to 1.1 for eight in ten. About a quarter of those were measured as diffusivities, which we multiplied by our own heat capacities. For 19 oxide and nitride films the median was 0.8 too, but that range was 0.5 to 1.6, and it predicted the changes between one laboratory's films no better than assuming none. In–Zn and In–Ga–Zn oxides read 0.45 to 0.75, and no oxide of Hf or Zr could be checked. Other temperatures are nearly unchecked, and the cold values can be much lower still, as Si₃N₄'s was at 100 K.", "numerical_tests": "In tests on three to fourteen oxide cells each, other k-points, a higher cutoff or HSE06 moved the value at 300 K by under 2%. Twice the atoms moved Al₂O₃'s by 2%, and SiO₂'s by −1 ± 8%. VASP's force constants, with our own sum, agreed within 3% in two cells.", "cautions": ["Some of these results are doubtful; see the notes after them."], "at_300_k_w_per_m_k": 1.58, "its_standard_error_over_the_cells": 0.02, "by_cell_at_300_k_w_per_m_k": {"1": 1.52, "2": 1.63, "3": 1.53, "4": 1.63, "5": 1.59, "6": 1.55}, "thermal_diffusivity_at_300_k_mm2_per_s": 0.645, "by_temperature_w_per_m_k": {"100 K": 0.577, "150 K": 0.937, "200 K": 1.22, "250 K": 1.42, "300 K": 1.58, "400 K": 1.77, "500 K": 1.88, "600 K": 1.95}, "notes_on_the_results": {"cautions": ["In every cell, halving or doubling the Gaussian changes the value at 100 K by 11 to 14%."]}}, "minimum_thermal_conductivity": {"method": "Cahill and Pohl's formula, for comparison, with the speeds of sound from Voigt's averages of VASP's r²SCAN+rVV10 elastic constants. For those a learned potential proposed how the ions follow a strain.", "known_error": "For about 75 oxides and nitrides, the value at 300 K was a median 1.0 times the measured one, and 0.7 to 1.6 for eight in ten. Such cells' Young's moduli average about a fifth under the measured ones, so the speeds are probably a tenth low.", "longitudinal_and_transverse_speeds_km_per_s": [8.65, 4.87], "at_300_k_w_per_m_k": 1.5, "at_high_temperature_w_per_m_k": 2.1}, "thermodynamics": {"method": "Our harmonic sums over the same r²SCAN+rVV10 modes of our DFT code, at constant volume.", "known_error": "They weren't checked against measurements. They leave out anharmonicity, expansion, the glass transition and the configurational entropy.", "heat_capacity_j_per_g_k": {"100 K": 0.207, "150 K": 0.38, "200 K": 0.538, "250 K": 0.67, "300 K": 0.776, "400 K": 0.922, "500 K": 1.01, "600 K": 1.07}, "vibrational_entropy_at_300_k_j_per_k_and_mole_of_atoms": 12.5, "zero_point_energy_mev_per_atom": 92.4}, "vibrations": {"method": "Our sums over the same harmonic r²SCAN+rVV10 modes and Allen–Feldman diffusivities of our DFT code, with the cells pooled. A participation ratio is 1 where all atoms share a mode's energy equally.", "known_error": "They weren't checked against measurements. In four cells of various glasses, VASP's wavenumbers agreed within about 5 cm⁻¹ (root mean square). So small a cell describes the lowest band poorly, and overstates a localised mode's participation ratio.", "columns": ["per cent of the modes", "their mean diffusivity in mm²/s", "per cent of the conductivity at 300 K", "their mean participation ratio at Γ", "per cent of the infrared intensity at Γ, by the Born charges of every cell"], "by_wavenumber_per_cm": {"0 to 50": [0.1, 4.666, 1.1, null, 0.0], "50 to 100": [1.5, 1.711, 6.1, 0.23, 0.3], "100 to 150": [3.9, 0.978, 9.0, 0.42, 0.9], "150 to 200": [5.7, 0.795, 10.5, 0.49, 1.2], "200 to 250": [6.8, 0.779, 11.7, 0.49, 1.3], "250 to 300": [7.4, 0.753, 11.8, 0.49, 2.2], "300 to 350": [7.6, 0.731, 11.1, 0.48, 3.4], "350 to 400": [6.9, 0.704, 9.1, 0.49, 3.7], "400 to 450": [6.0, 0.644, 6.8, 0.48, 4.0], "450 to 500": [6.0, 0.583, 5.6, 0.47, 6.0], "500 to 550": [6.1, 0.502, 4.5, 0.44, 6.2], "550 to 600": [6.2, 0.409, 3.4, 0.43, 9.6], "600 to 650": [6.2, 0.327, 2.4, 0.39, 11.9], "650 to 700": [5.8, 0.29, 1.8, 0.35, 13.4], "700 to 750": [5.7, 0.265, 1.5, 0.3, 12.6], "750 to 800": [5.5, 0.262, 1.2, 0.29, 10.6], "800 to 850": [4.7, 0.266, 0.9, 0.27, 5.9], "850 to 900": [3.8, 0.281, 0.7, 0.22, 2.9], "900 to 950": [2.7, 0.288, 0.5, 0.16, 2.2], "950 to 1000": [1.0, 0.227, 0.1, 0.08, 1.0], "1000 to 1050": [0.5, 0.091, 0.0, 0.03, 0.7]}}, "dielectric_response": {"method": "Perturbation theory in r²SCAN+rVV10 by our DFT code, on a shifted 2×2×2 mesh, with the ions' part from the harmonic modes at Γ. One soft mode can dominate that part in a cell, so these are medians over every cell.", "known_error": "These weren't themselves checked against measurements. In 356 oxide cells both constants were a median 2% above those of a method in VASP, whose static constant erred by about 25% against measured oxides. That one was 1.6 to 1.8 times too high for five of nine films with much La or Zr, and only 0.4 to 0.6 of the four highest measured constants, those of Nb₂O₅, SrTa₂O₆, LaLuO₃ and a bismuth borate.", "electronic_dielectric_constant": 3.2, "static_dielectric_constant": 9.18, "mean_born_charges_e": {"Al": 2.7, "N": -2.23, "O": -1.96}}, "notes_on_the_results": {"remarks": ["1 of the 6 melts showed Bragg peaks at first, and ended amorphous only when cooled again, faster."]}, "run_times": ["r²SCAN+rVV10 relaxation, perturbation theory with a field and Allen–Feldman sums in our DFT code, 6 runs (98 atoms): 297 to 350 s each on 16 vCPUs (AMD EPYC)."]}